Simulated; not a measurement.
{"formula": "Y3Cu8In", "space_group": "R3m", "property": "orbital make-up of the electronic states", "method": {"name": "r²SCAN, with Löwdin's projections of the states", "program": "our DFT code", "known_error": "In our tests on 61 crystals, our DFT code and VASP agreed within 0.05 eV on a centre and 1 point on a share nine times in ten, but another choice of orbitals often changes a share by 10 to 60% of itself, and typically moves a centre by 0.1 eV, or by 0.3 for an early metal's d and 0.7 for a metal's p."}, "notes": ["Our DFT code projects the states on free atoms' orbitals, made orthogonal by Löwdin's method, and our own script averages over energy, so counts and shares are approximate.", "A shell's centre is the mean energy of the middle 80% of its filled states, over all its element's atoms, and its marks are the means around their 10% and 90% points. Its count includes its share of the bonds, so a formally empty shell has one too.", "Energies are from the Fermi level, and states are counted down to −12 eV, or −17 for Y 4d, In 5s and In 5p. A shell may have gaps between its marks, so its centre is a mean and needn't be a level. Weight in a distant band can pull a mark far out, and the centre too.", "Densities of states are of both spins, and are converged to about 5%, except beside narrow peaks and in dips. Those at the Fermi level are averaged over about 0.1 eV, so beside a steep edge they take in its tail.", "The rest of the states lies in shells that aren't named, such as most elements' outer s, or in no orbital, as between the atoms. Most metals' empty p shells aren't projected on, so their neighbours' counts and shares take in part of that weight.", "The d shell of Y is wide enough to take in part of the neighbours' states, so its weight in the filled states and at the Fermi level can be too high.", "These states are calculated without spin–orbit coupling, which would split In 5p."], "structure": {"cell": {"a": 5.145, "c": 25.438}, "sites": [["Y", "3a", 0, 0, 0], ["Y", "3a", 0, 0, 0.1256], ["Y", "3a", 0, 0, 0.5088], ["Cu", "3a", 0, 0, 0.3156], ["Cu", "3a", 0, 0, 0.817], ["Cu", "9b", 0.1668, 0.8332, 0.3995], ["Cu", "9b", 0.1695, 0.8305, 0.8995], ["In", "3a", 0, 0, 0.6321]], "relaxed_in": "r²SCAN", "starting_structure": "a calculated one from the Alexandria database"}, "values": {"filled_shells": {"Y 4d": {"electrons_per_atom": 2.4, "centre_eV": -2.47, "lower_mark_eV": -5.3, "upper_mark_eV": -0.2}, "Cu 3d": {"electrons_per_atom": 9.7, "centre_eV": -3.2, "lower_mark_eV": -4.2, "upper_mark_eV": -2.2}, "In 5s": {"electrons_per_atom": 1.2, "centre_eV": -6.06, "lower_mark_eV": -8.2, "upper_mark_eV": -1.9}, "In 5p": {"electrons_per_atom": 2.7, "centre_eV": -2.88, "lower_mark_eV": -6.0, "upper_mark_eV": -0.5}}, "states_at_the_fermi_level_per_eV_per_atom": 0.48, "mean_states_per_eV_per_atom_in_ranges_from_the_fermi_level": {"−1.5 to 0 eV": 0.48, "−0.3 to 0 eV": 0.56, "0 to 0.3 eV": 0.5, "0 to 1.5 eV": 0.57}, "shares_at_the_fermi_level_percent": {"Y 4d": 47, "Cu 3d": 18, "In 5p": 6, "In 5s": 1, "the rest": 28}, "states_at_the_fermi_level_per_eV_per_atom_of_its_element": {"Y 4d": 0.9, "Cu 3d": 0.13, "In 5s": 0.03, "In 5p": 0.35}}, "ground_state": {"method": "r²SCAN", "program": "our DFT code", "energy_above_hull_meV_per_atom": 85, "magnetic_order": "none"}, "notes_on_the_results": {"notes": ["Within 1.5 eV of the Fermi level the density of states, per eV and atom and averaged over about 0.1 eV, is highest (0.83) at +1.10 eV. Within 1.5 eV of the Fermi level it is lowest (0.34) at −1.45 eV."]}, "run_times": {"this_property": ["Our DFT code, r²SCAN single point with density of states (12 atoms, 8×8×8 k-mesh, 15×15×15 k-mesh for the density of states): 61 s on 16 vCPUs (AMD EPYC)."]}}